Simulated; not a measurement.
{"formula": "Gd3Cu3Sb4", "space_group": "I-43d", "property": "phonon spectrum", "method": {"name": "harmonic phonons by finite displacements in r²SCAN", "program": "The DFT code for the forces and phonopy 4.13 for the interpolation, with our own scripts for the force constants and sums", "known_error": "In our tests of r²SCAN on magnetic insulators, mostly with a U, the highest optical frequency at Γ, without any longitudinal shift, was typically 1% from the measured one and at worst 35% (17 crystals), and the entropy, which lacks the spins' part, up to 22% too low (4)."}, "notes": ["The force constants are from frozen waves at 4 distinct wavevectors, on a superlattice that is at least 16 Å across.", "Its magnetic state has less symmetry than its space group, as has any distortion that comes with it, which can split modes, and where it makes two kinds of one named point, the softer is listed.", "The sums over the modes are given whether or not the crystal survives to each temperature, and leave out anharmonicity, thermal expansion and the spins' part.", "The forces are those of its calculated ferrimagnetic order at 0 K.", "An instability between the calculated wavevectors could be missed, as could a weak one to a uniform strain.", "The Debye temperature is that of a Debye spectrum with the same mean frequency, and can lie far from the usual one, which rests on the sound waves.", "The dispersion's lines are in the reciprocal axes of the conventional cell, and run from Γ up to the wave that doubles the primitive cell. A point with * is interpolated, which is least sure for the lowest branches, and can make a real mode imaginary. The moments make some equivalent directions unlike. Each line is only one of those, and its indices don't say which. Without the LO–TO splitting, its longitudinal modes may be too low at ζ = 0, and any interpolated point is less sure.", "The values leave out spin–orbit coupling.", "The remaining notes are on the crystal's structure and ground state.", "r²SCAN can choose the wrong magnetic order, or give one to a crystal that really has none."], "caution": "Some of these results are doubtful; see the notes after them.", "values": {"has_imaginary_modes": false, "highest_frequency_cm-1": 199, "optical_frequencies_at_gamma_cm-1": [66, 68, 68, 72, 72, 72, 85, 85, 85, 93, 93, 93, 96, 96, 96, 101, 102, 102, 104, 104, 104, 104, 105, 105, 107, 107, 107, 125, 125, 125, 126, 126, 126, 130, 144, 144, 144, 147, 147, 161, 161, 161, 161, 161, 161, 172, 172, 172, 172, 172, 172, 175, 194, 194, 194, 198, 198], "frequencies_at_zone_boundary_cm-1": {"N": [52, 52, 54, 54, 65, 65, 71, 71, 77, 77, 81, 81, 87, 87, 90, 90, 97, 97, 102, 102, 107, 107, 109, 109, 110, 110, 116, 116, 118, 118, 118, 119, 120, 120, 123, 123, 123, 123, 142, 142, 146, 146, 158, 158, 162, 162, 167, 167, 169, 169, 172, 172, 173, 173, 188, 188, 194, 194, 198, 198], "H": [62, 62, 62, 62, 62, 62, 70, 70, 70, 70, 74, 74, 96, 96, 96, 96, 96, 96, 112, 112, 112, 112, 112, 112, 114, 114, 114, 114, 114, 114, 116, 116, 116, 116, 118, 118, 133, 133, 133, 133, 133, 133, 160, 160, 165, 165, 166, 166, 166, 166, 171, 171, 171, 171, 194, 194, 194, 194, 194, 194]}, "dispersion_cm-1": {"(ζ, 0, 0)": {"ζ = 0": [0, 0, 0, 66, 68, 68, 72, 72, 73, 85, 85, 85, 93, 93, 93, 96, 96, 96, 101, 102, 102, 104, 104, 104, 105, 105, 105, 107, 107, 107, 125, 125, 125, 126, 126, 126, 130, 144, 144, 144, 147, 147, 161, 161, 161, 161, 161, 161, 172, 172, 172, 172, 172, 172, 175, 194, 194, 194, 198, 198], "ζ = 1/2*": [40, 40, 60, 64, 65, 68, 69, 69, 75, 78, 78, 85, 85, 85, 90, 97, 97, 100, 102, 105, 105, 106, 107, 107, 109, 109, 111, 113, 113, 114, 122, 122, 122, 122, 123, 123, 125, 137, 139, 139, 139, 150, 158, 158, 162, 162, 166, 166, 170, 170, 170, 170, 173, 173, 184, 194, 194, 194, 196, 198], "ζ = 1": [62, 62, 62, 62, 62, 62, 70, 70, 70, 70, 74, 74, 96, 96, 96, 96, 96, 96, 112, 112, 112, 112, 112, 112, 114, 114, 114, 114, 114, 114, 116, 116, 116, 116, 118, 118, 133, 133, 133, 133, 133, 133, 160, 160, 165, 165, 166, 166, 166, 166, 171, 171, 171, 171, 194, 194, 194, 194, 194, 194]}, "(ζ, ζ, 0)": {"ζ = 0": [0, 0, 0, 66, 68, 68, 72, 72, 73, 85, 85, 85, 93, 93, 93, 96, 96, 96, 101, 102, 102, 104, 104, 104, 105, 105, 105, 107, 107, 107, 125, 125, 125, 126, 126, 126, 130, 144, 144, 144, 147, 147, 161, 161, 161, 161, 161, 161, 172, 172, 172, 172, 172, 172, 175, 194, 194, 194, 198, 198], "ζ = 1/4*": [29, 30, 49, 63, 66, 67, 70, 71, 74, 80, 82, 85, 87, 88, 93, 95, 96, 98, 100, 102, 103, 104, 107, 108, 108, 108, 109, 110, 111, 112, 123, 124, 124, 124, 124, 125, 126, 136, 142, 143, 146, 148, 157, 158, 161, 162, 166, 166, 170, 170, 171, 171, 173, 173, 180, 193, 194, 194, 197, 198], "ζ = 1/2": [52, 52, 54, 54, 65, 65, 71, 71, 77, 77, 81, 81, 87, 87, 90, 90, 97, 97, 102, 102, 107, 107, 109, 109, 110, 110, 116, 116, 118, 118, 118, 119, 120, 120, 123, 123, 123, 123, 142, 142, 146, 146, 158, 158, 162, 162, 167, 167, 169, 169, 172, 172, 173, 173, 188, 188, 194, 194, 198, 198]}, "(ζ, ζ, ζ)": {"ζ = 0": [0, 0, 0, 66, 68, 68, 72, 72, 73, 85, 85, 85, 93, 93, 93, 96, 96, 96, 101, 102, 102, 104, 104, 104, 105, 105, 105, 107, 107, 107, 125, 125, 125, 126, 126, 126, 130, 144, 144, 144, 147, 147, 161, 161, 161, 161, 161, 161, 172, 172, 172, 172, 172, 172, 175, 194, 194, 194, 198, 198], "ζ = 1/2*": [57, 57, 58, 58, 58, 58, 67, 67, 80, 80, 80, 80, 80, 80, 98, 98, 98, 98, 104, 104, 104, 104, 108, 108, 115, 115, 118, 118, 118, 118, 118, 118, 119, 119, 119, 119, 129, 129, 129, 129, 148, 148, 163, 163, 163, 163, 169, 169, 169, 169, 170, 170, 172, 172, 191, 191, 191, 191, 199, 199], "ζ = 1": [62, 62, 62, 62, 62, 62, 70, 70, 70, 70, 74, 74, 96, 96, 96, 96, 96, 96, 112, 112, 112, 112, 112, 112, 114, 114, 114, 114, 114, 114, 116, 116, 116, 116, 118, 118, 133, 133, 133, 133, 133, 133, 160, 160, 165, 165, 166, 166, 166, 166, 171, 171, 171, 171, 194, 194, 194, 194, 194, 194]}}, "density_of_states": {"bin_width_cm-1": 10, "percent_of_modes": [0, 0, 0, 1, 1, 3, 5, 7, 6, 6, 12, 12, 10, 2, 5, 3, 10, 7, 2, 8]}, "mean_frequency_cm-1": 123, "mean_frequency_by_element_cm-1": {"Gd": 95, "Cu": 150, "Sb": 123}, "debye_temperature_of_the_mean_frequency_K": 236, "widest_gap_cm-1": 7, "branch_groups": [{"branches": 42, "range_cm-1": [0, 150], "kinetic_energy_percent": {"Sb": 45, "Gd": 40, "Cu": 15}}, {"branches": 18, "range_cm-1": [157, 199], "kinetic_energy_percent": {"Cu": 65, "Sb": 27}}], "zero_point_energy_meV_per_atom": 22.8, "vibrational_free_energy_meV_per_atom": {"50 K": 22, "100 K": 17, "200 K": -8, "298 K": -44, "600 K": -199, "1000 K": -465}, "vibrational_entropy_J_per_K_mol_atoms": {"50 K": 5.1, "100 K": 15.6, "200 K": 30.5, "298 K": 40.0, "600 K": 57.2, "1000 K": 69.8}, "isochoric_heat_capacity_J_per_K_mol_atoms": {"50 K": 10.5, "100 K": 19.1, "200 K": 23.2, "298 K": 24.2, "600 K": 24.7, "1000 K": 24.9}, "isochoric_specific_heat_at_298_K_J_per_g_K": 0.21, "mean_on_site_force_constant_N_per_m": {"Gd": 94, "Cu": 90, "Sb": 118}, "rms_displacement_along_one_axis_at_298_K_Å": {"Gd": 0.087, "Cu": 0.089, "Sb": 0.077}, "rms_displacement_along_one_axis_at_0_K_Å": {"Gd": 0.036, "Cu": 0.045, "Sb": 0.035}}, "structure": {"cell": {"a": 9.616}, "sites": [["Gd", "12a", 0.375, 0, 0.25], ["Cu", "12b", 0.875, 0, 0.25], ["Sb", "16c", 0.0784, 0.0784, 0.0784]], "relaxed_in": "r²SCAN", "starting_structure": "a calculated one from the Materials Project"}, "ground_state": {"method": "r²SCAN", "program": "dft", "energy_above_hull_meV_per_atom": 0, "magnetic_order": "ferrimagnetic", "kind_of_order_is_decided_in_this_method": false}, "notes_on_the_results": {"notes": ["No Born charges could be had, so the LO–TO splitting is left out near Γ, and the top of each band of modes may be too low. So may the highest frequency, and any gap between the bands may be too wide or not be real.", "The zone's boundary is listed only where a wave doubles the cell. The softest mode there has 55% of its kinetic energy on Gd, 30% on Sb and 15% on Cu, and moves the atoms mostly across the wavevector. Gd moves furthest.", "The remaining notes are on the crystal's structure and ground state.", "The magnetic order is undecided, since the lowest states are too close to rank with confidence.", "The ground state's band edges weren't searched for again with spin–orbit coupling, so its gap with that may be too wide.", "In r²SCAN, a gap as narrow as this crystal's is often half the real one, or less."]}, "run_times": {"this_property": ["r²SCAN single point, 74 runs (spin-polarised): from 64 s (20 atoms, 6×6×6 k-mesh) to 11 min (40 atoms, 108 k-points) on 16 vCPUs (AMD EPYC), summing to 8.5 h.", "PBEsol single point, 3 runs (20 atoms, spin-polarised): from 23 s (3×3×3 k-mesh) to 76 s (128 k-points) on 4 vCPUs (AMD EPYC), summing to 2.9 min.", "PBEsol relaxation (20 atoms, 4×4×4 k-mesh, spin-polarised, 5 steps): 31 s on 16 vCPUs (AMD EPYC).", "PBEsol single point with band energies, 3 runs (20 atoms, 5×5×5 k-mesh, spin-polarised): from 27 s (bands at 4 k-points) to 39 s (bands at 66 k-points) on 16 vCPUs (AMD EPYC), summing to 96 s.", "phonopy, phonon spectrum and thermal properties from given force constants (20 atoms): 2 s on 4 vCPUs (AMD EPYC).", "phonopy, phonon density of states from given force constants (20 atoms): 2 s on 4 vCPUs (AMD EPYC).", "phonopy, phonon dispersion from given force constants (20 atoms): 2 s on 4 vCPUs (AMD EPYC).", "Together these used 137 vCPU-hours."]}}